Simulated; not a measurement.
{"formula": "BAs", "space_group": "F-43m", "property": "thermal expansion", "method": {"name": "the quasi-harmonic approximation to first order (Grüneisen's relation), by finite displacements in r²SCAN", "program": "The DFT code for the forces and stresses, with our own scripts for the phonons and their sums", "known_error": "In our test of r²SCAN on 31 insulators without moments, mostly simple and all bonded in three dimensions, the mean coefficient near 300 K was typically 9% from the measured one, and nine in ten were within 20%."}, "notes": ["The phonons are frozen waves at 5 special wavevectors, in supercells of up to 8 atoms, with the crystal pulled and pushed by up to 0.8%.", "The modes and the stiffness are kept as at 0 K, so above 300 K a real crystal's coefficient usually rises further than these do.", "The full quasi-harmonic approximation, which lets the crystal soften as it swells, tends to overshoot in insulators. Here it takes each frequency as a straight line in the strain, which raised its value by 1 to 8% in our test on seven cubic crystals.", "In our test, a finer set of wavevectors typically moved the Grüneisen parameter of a group of modes by under 0.1, but by up to 0.4, and its mean frequency by up to 6%.", "Left out are defects, melting and other changes of phase, and any anharmonicity beyond the modes' shift with strain.", "A mean coefficient is over the directions, and at one temperature unless a range is named. The bulk moduli are Reuss's bound. Those at 0 and 300 K are the static lattice's at those temperatures' volumes, so they have only the softening that comes from swelling. The modes are grouped by frequency, and their Grüneisen parameters are weighted by heat capacity. Those, the thermal pressures and any compliances are at the volume of 0 K with zero-point motion, and the mean coefficient is the thermal pressure over three times the modulus there.", "The remaining notes are on the crystal's structure and ground state.", "The gap in r²SCAN is typically 20 to 30% too narrow, by our tests."], "structure": {"cell": {"a": 4.784}, "sites": [["B", "4a", 0, 0, 0], ["As", "4c", 0.25, 0.25, 0.25]], "relaxed_in": "r²SCAN", "starting_structure": "a measured one from the Crystallography Open Database"}, "values": {"mean_linear_expansion_at_300_K_1e-6_per_K": 4.3, "mean_linear_expansion_by_temperature_1e-6_per_K": {"100 K": 1.0, "200 K": 2.8, "300 K": 4.3, "400 K": 5.2, "500 K": 5.7, "700 K": 6.3, "1000 K": 6.6, "1300 K": 6.8}, "mean_linear_expansion_from_300_to_1000_K_1e-6_per_K": 6.0, "fully_quasi_harmonic_expansion_at_300_K_1e-6_per_K": 4.3, "mean_gruneisen_parameter_at_300_K": 0.85, "mean_frequency_by_half_of_the_modes_cm-1": {"lower": 214, "upper": 660}, "gruneisen_parameter_by_half_of_the_modes": {"lower": 0.6, "upper": 1.3}, "part_of_mean_expansion_by_half_of_the_modes_1e-6_per_K": {"lower": 2.1, "upper": 2.1}, "thermal_pressure_at_300_K_MPa_per_K": 1.8, "zero_point_swelling_percent_of_volume": 0.77, "volume_at_300_K_Å3_per_atom": 13.82, "density_at_300_K_g_per_cm3": 5.15, "static_bulk_modulus_GPa": 141, "bulk_modulus_at_0_K_GPa": 137, "bulk_modulus_at_300_K_GPa": 137, "heat_capacity_at_constant_pressure_at_300_K_J_per_K_mol_atoms": 17.2, "specific_heat_at_300_K_J_per_g_K": 0.401}, "measured": ["The measured bulk modulus is 148 GPa, at room temperature, from the elastic constants, on single crystals (Mahat et al., Physical Review Materials, 2021).", "The measured linear thermal expansion is 3.85 × 10⁻⁶/K, at 298 K, by x-ray diffraction (Kang et al., arXiv:1911.11281, 2019).", "The measured Grüneisen parameter is 0.82, at room temperature, from expansion and heat capacity (Kang et al., arXiv:1911.11281, 2019).", "Measured: Grüneisen parameter 0.82 (cubic).", "Measured: bulk modulus 148 GPa (cubic).", "Measured: bulk modulus 148 GPa (zinc blende).", "Measured: density 5.22 g/cm³.", "Measured: density 5.22 g/cm³ (zincblende, 300 K).", "Measured: heat capacity 16.191 J/(K·mol of atoms) (298.15 K).", "Measured: heat capacity 34 J/(mol K) (zincblende, 300 K).", "Measured: heat capacity 31.4 J/(mol K) (zincblende, 300 K).", "Measured: linear thermal expansion coefficient 3.85 10⁻⁶/K (zinc blende, 298 K, temperature-dependent X-ray diffraction).", "Measured: volume 13.63 Å³/atom (diffraction)."], "ground_state": {"method": "r²SCAN", "program": "dft", "energy_above_hull_meV_per_atom": 19, "magnetic_order": "none"}, "notes_on_the_results": {"notes": ["The wavevectors were chosen by the learned potentials PET-OMAD and PET-MAD, which give 4.1 and 5.3 × 10⁻⁶/K for the mean coefficient, on structures that the potentials relaxed and DFT didn't. In our tests such a set typically missed a denser one's mean coefficient by 1%, and one time in ten by 4%.", "No mode at these wavevectors has a negative Grüneisen parameter.", "In DFT the crystal passes our test of stability at the wavevectors that give these numbers, near the volume that zero-point motion gives it. It is stable throughout the zone in the learned potentials PET-OMAD, PET-MAD and PET-OMat, on structures that the potentials relaxed and DFT didn't.", "A separate calculation of its harmonic spectrum, by frozen waves, found no imaginary mode at its own wavevectors."]}, "run_times": {"this_property": ["The learned potential PET-OMAD, relaxation, and quasi-harmonic phonons in supercells (2-atom unit cell): 34 s on 4 vCPUs (AMD EPYC).", "The learned potential PET-MAD, relaxation, and quasi-harmonic phonons in supercells (2-atom unit cell): 33 s on 4 vCPUs (AMD EPYC).", "The learned potential PET-OMat, relaxation, and quasi-harmonic phonons in supercells (2-atom unit cell): 29 s on 4 vCPUs (AMD EPYC).", "r²SCAN single point, 26 runs: from 2 s (2 atoms, 9×9×9 k-mesh) to 30 s (8 atoms, 216 k-points) on 4 vCPUs (Intel Xeon), summing to 8.6 min.", "Together these used 41 vCPU-minutes."]}}